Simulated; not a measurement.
{"formula": "CaMgAg", "space_group": "Cmcm", "property": "plasma frequency and Fermi velocity", "method": {"name": "r²SCAN", "program": "The DFT code and BoltzTraP2 26.3.1", "known_error": "In our tests on 28 metals, its plasma frequencies missed the measured ones by 13% in the median and were mostly too high, most of all in the magnets Fe and FeSn, at 1.7 and 2.6 times the measured."}, "notes": ["BoltzTraP2 interpolated the bands from 606 irreducible k-points. The sums over the Fermi surface are at 300 K, without spin–orbit coupling. The plasma frequency is Drude's, unscreened. All electrons are taken to have one mean free path λ, which isn't calculated. Correlations that make electrons heavier are left out."], "caution": "The crystal's structure or ground state is in some doubt; see the notes after the results.", "structure": {"cell": {"a": 4.52, "b": 10.906, "c": 6.073}, "sites": [["Ca", "4c", 0, 0.2942, 0.25], ["Mg", "4a", 0, 0, 0], ["Ag", "4c", 0, 0.584, 0.25]], "relaxed_in": "r²SCAN", "starting_structure": "a calculated one from the Open Quantum Materials Database"}, "values": {"plasma_frequency_eV": 5.17, "rms_fermi_velocity_1e5_m_per_s": 7.09, "resistivity_times_mean_free_path_1e-16_ohm_m2": 14.0, "lowest_plasma_frequency_eV": 4.32, "highest_plasma_frequency_eV": 6.27, "resistivity_times_mean_free_path_along_best_axis_1e-16_ohm_m2": 10.7, "resistivity_times_mean_free_path_along_worst_axis_1e-16_ohm_m2": 17.7}, "ground_state": {"method": "r²SCAN", "program": "dft", "energy_above_hull_meV_per_atom": 14, "magnetic_order": "none"}, "notes_on_the_results": {"notes": ["The plasma frequency is 6.27 eV along a, 4.72 along c and 4.32 along b, with a root mean square of 5.17. On their own k-mesh, these sums have 0.51 states per eV and atom at the Fermi level.", "The resistivity times λ is 10.7 × 10⁻¹⁶ Ω m² along a, 15.6 along c and 17.7 along b, with a harmonic mean of 14.0.", "The remaining notes are on the crystal's structure and ground state.", "The crystal's relaxation began in space group Pnma with 12 atoms in the primitive cell, and ended within 0.03 Å of the higher symmetry of space group Cmcm.", "The crystal lies 14 meV per atom above another structure of this formula, one from OQMD in space group Pnma."]}, "run_times": {"this_property": ["r²SCAN single point with band energies (6 atoms, 320 k-points, bands at 98 k-points): 22 s on 4 vCPUs (Intel Xeon).", "r²SCAN single point with band energies, 4 runs (6 atoms, 320 k-points): from 7 s (bands at 320 k-points) to 19 s (bands at 606 k-points) on 16 vCPUs (Intel Xeon), summing to 48 s.", "BoltzTraP2, band interpolation and Boltzmann transport, 3 runs (6 atoms, 6 bands): from 9 s (98 irreducible k-points) to 10 s (606 irreducible k-points) on 4 vCPUs (Intel Xeon), summing to 28 s.", "Together these used 16 vCPU-minutes."]}}